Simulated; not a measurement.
{"formula": "Mn2CoNi", "space_group": "P4/mmm", "property": "Bader charges", "method": {"name": "r²SCAN, with Bader's analysis of the density", "program": "our DFT code", "known_error": "In our tests on over 100 crystals, our DFT code's and VASP's mean charges of an element differed by 0.01 e in the median, and by about 0.3 e at most, in perchlorates, where our DFT code's match a calculation with all the electrons."}, "notes": ["A Bader charge is not an oxidation state: in a salt it's usually smaller, and in an alloy it also counts how the atoms share the space.", "Our own script averages the atoms' charges, and gives any maximum of the density on a bond between two like atoms of a non-metal or metalloid to those atoms.", "Electrons between the atoms, as in an electride, count as an atom's unless the density has a maximum there.", "The remaining notes are on the crystal's structure and ground state.", "r²SCAN puts the magnetic metals Cr, Fe and Co too low in energy beside many of their compounds, so one that has been made can seem unstable, most of all where that element is among its competing phases.", "r²SCAN can give a metal moments that are too large, or that the real one lacks, and can choose the wrong order.", "r²SCAN's large moments on Mn made several metals' volumes over 5% too large in our tests."], "values": {"mean_charges_e": {"Mn": 0.52, "Co": -0.49, "Ni": -0.56}, "mean_basin_volumes_Å3": {"Mn": 10.9, "Co": 12.7, "Ni": 13.4}}, "structure": {"cell": {"a": 2.879, "c": 5.778}, "sites": [["Mn", "2g", 0, 0, 0.2436], ["Co", "1c", 0.5, 0.5, 0], ["Ni", "1d", 0.5, 0.5, 0.5]], "relaxed_in": "r²SCAN", "starting_structure": "a calculated one from the Alexandria database"}, "ground_state": {"method": "r²SCAN", "program": "our DFT code", "energy_above_hull_meV_per_atom": 23, "magnetic_order": "ferromagnetic"}, "run_times": {"this_property": ["Our DFT code, r²SCAN single point with Bader charges (4 atoms, 4,096 k-points, spin-polarised): 39 s on 4 vCPUs (AMD EPYC)."]}}